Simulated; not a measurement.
{"formula": "Hf3Ru4Sn", "space_group": "Pmmm", "property": "orbital make-up of the electronic states", "method": {"name": "r²SCAN, with Löwdin's projections of the states", "program": "our DFT code", "known_error": "In our tests on 61 crystals, our DFT code and VASP agreed within 0.05 eV on a centre and 1 point on a share nine times in ten, but another choice of orbitals often changes a share by 10 to 60% of itself, and typically moves a centre by 0.1 eV, or by 0.3 for an early metal's d and 0.7 for a metal's p."}, "notes": ["Our DFT code projects the states on free atoms' orbitals, made orthogonal by Löwdin's method, and our own script averages over energy, so counts and shares are approximate.", "A shell's centre is the mean energy of the middle 80% of its filled states, over all its element's atoms, and its marks are the means around their 10% and 90% points. Its count includes its share of the bonds, so a formally empty shell has one too.", "Energies are from the Fermi level, and states are counted down to −12 eV, or −17 for Hf 5d, Sn 5s and Sn 5p. A shell may have gaps between its marks, so its centre is a mean and needn't be a level. Weight in a distant band can pull a mark far out, and the centre too.", "Densities of states are of both spins, and are converged to about 5%, except beside narrow peaks and in dips. Those at the Fermi level are averaged over about 0.1 eV, so beside a steep edge they take in its tail.", "The rest of the states lies in shells that aren't named, such as most elements' outer s, or in no orbital, as between the atoms. Most metals' empty p shells aren't projected on, so their neighbours' counts and shares take in part of that weight.", "These states are calculated without spin–orbit coupling, which would split Hf 5d and Sn 5p."], "values": {"filled_shells": {"Hf 5d": {"electrons_per_atom": 2.8, "centre_eV": -3.25, "lower_mark_eV": -5.1, "upper_mark_eV": -1.4}, "Ru 4d": {"electrons_per_atom": 7.4, "centre_eV": -2.92, "lower_mark_eV": -4.7, "upper_mark_eV": -1.5}, "Sn 5s": {"electrons_per_atom": 1.2, "centre_eV": -9.11, "lower_mark_eV": -10.5, "upper_mark_eV": -4.9}, "Sn 5p": {"electrons_per_atom": 2.7, "centre_eV": -4.46, "lower_mark_eV": -6.8, "upper_mark_eV": -1.7}}, "states_at_the_fermi_level_per_eV_per_atom": 0.063, "mean_states_per_eV_per_atom_in_ranges_from_the_fermi_level": {"−1.5 to 0 eV": 0.41, "−0.3 to 0 eV": 0.069, "0 to 0.3 eV": 0.14, "0 to 1.5 eV": 0.74}, "shares_at_the_fermi_level_percent": {"Ru 4d": 39, "Hf 5d": 35, "Sn 5p": 6, "Sn 5s": 1, "the rest": 19}, "states_at_the_fermi_level_per_eV_per_atom_of_its_element": {"Hf 5d": 0.059, "Ru 4d": 0.049, "Sn 5s": 0.005, "Sn 5p": 0.032}}, "structure": {"cell": {"a": 3.25, "b": 4.521, "c": 9.098}, "sites": [["Hf", "1a", 0, 0, 0], ["Hf", "2r", 0, 0.5, 0.254], ["Ru", "1f", 0.5, 0.5, 0], ["Ru", "1h", 0.5, 0.5, 0.5], ["Ru", "2s", 0.5, 0, 0.2485], ["Sn", "1c", 0, 0, 0.5]], "relaxed_in": "r²SCAN", "starting_structure": "a calculated one from the Alexandria database"}, "ground_state": {"method": "r²SCAN", "program": "our DFT code", "energy_above_hull_meV_per_atom": 37, "magnetic_order": "none"}, "notes_on_the_results": {"notes": ["Within 1.5 eV of the Fermi level the density of states, per eV and atom and averaged over about 0.1 eV, is highest (1.16) at the lower end of that range. Within 1.5 eV of the Fermi level it is lowest (0.059) at −0.05 eV."]}, "run_times": {"this_property": ["Our DFT code, r²SCAN single point with density of states (8 atoms, 352 k-points, 2,400-point k-mesh for the density of states): 32 s on 16 vCPUs (AMD EPYC)."]}}